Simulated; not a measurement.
{"formula": "BaSr2Si3O9", "space_group": "P-1", "property": "electronic permittivity and Born charges", "method": {"name": "HSE06 perturbation theory, with the ions held, on the structure from r²SCAN", "program": "dft", "known_error": "In our tests of HSE06 on 19 crystals without moments, the electronic permittivity was typically 2% from the measured one, and at worst 35% too low."}, "notes": ["The indices and the reflectance, at normal incidence, hold well below the gap and above the vibrations, and the polarisability is by Clausius and Mossotti's relation. A single permittivity is a mean over directions, and the single index and the reflectance follow from the mean electronic permittivity. The principal indices are listed lowest first, and the birefringence is their spread.", "Tensors have x along a and y in the plane of a and b, and a Born tensor is that of the atom at its site's listed position, with a row for each direction of the field. An element's sites are numbered in the structure's order.", "The structure's stability wasn't tested in HSE06.", "The remaining notes are on the crystal's structure and ground state.", "The gap in r²SCAN is typically 20 to 30% too narrow, by our tests."], "values": {"electronic_permittivity": 2.74, "refractive_index": 1.66, "principal_refractive_indices": [1.642, 1.658, 1.667], "birefringence": 0.025, "reflectance_below_the_gap": 0.061, "electronic_polarisability_Å3_per_formula_unit": 19.0, "electronic_permittivity_tensor": [[2.74, -0.04, 0.01], [-0.04, 2.74, 0.02], [0.01, 0.02, 2.74]], "born_charges_e": [{"site": "Ba", "mean": 2.68, "tensor": [[2.5, -0.22, 0.16], [-0.24, 2.62, 0.18], [0.12, 0.2, 2.91]]}, {"site": "Sr1", "mean": 2.46, "tensor": [[2.52, -0.03, -0.2], [-0.03, 2.52, -0.14], [-0.13, -0.09, 2.35]]}, {"site": "Sr2", "mean": 2.51, "tensor": [[2.55, 0.09, 0.07], [0.08, 2.52, 0.09], [0.04, 0.06, 2.45]]}, {"site": "Si1", "mean": 3.0, "tensor": [[2.88, -0.3, -0.16], [-0.08, 3.21, 0.19], [-0.15, 0.23, 2.9]]}, {"site": "Si2", "mean": 2.97, "tensor": [[2.94, 0.11, 0.14], [0.13, 2.84, 0.13], [0.06, 0.05, 3.15]]}, {"site": "Si3", "mean": 2.92, "tensor": [[3.08, -0.19, 0.17], [-0.31, 2.76, -0.12], [0.21, -0.21, 2.9]]}, {"site": "O1", "mean": -1.81, "tensor": [[-1.59, 0.08, 0.01], [0.08, -1.63, -0.63], [0.02, -0.61, -2.22]]}, {"site": "O2", "mean": -1.81, "tensor": [[-1.83, 0.72, -0.01], [0.68, -2.04, 0.07], [0, 0.1, -1.55]]}, {"site": "O3", "mean": -1.88, "tensor": [[-1.99, -0.05, 0.16], [-0.21, -2.07, 0.11], [0.12, 0.06, -1.59]]}, {"site": "O4", "mean": -1.86, "tensor": [[-1.84, -0.16, -0.36], [-0.16, -1.72, -0.3], [-0.41, -0.33, -2.02]]}, {"site": "O5", "mean": -1.84, "tensor": [[-2.08, 0.2, 0.37], [0.19, -1.58, -0.1], [0.38, -0.08, -1.87]]}, {"site": "O6", "mean": -1.79, "tensor": [[-1.64, 0.1, -0.63], [0.08, -1.61, 0.12], [-0.61, 0.15, -2.13]]}, {"site": "O7", "mean": -1.88, "tensor": [[-1.58, 0.09, -0.1], [0.1, -2.11, 0.13], [-0.05, 0.16, -1.93]]}, {"site": "O8", "mean": -1.8, "tensor": [[-1.89, -0.23, 0.22], [-0.23, -1.81, 0.16], [0.28, 0.22, -1.71]]}, {"site": "O9", "mean": -1.85, "tensor": [[-2.01, -0.2, 0.16], [-0.07, -1.92, 0.11], [0.12, 0.1, -1.63]]}]}, "structure": {"cell": {"a": 6.93, "b": 6.949, "c": 9.882, "alpha": 82.87, "beta": 69.8, "gamma": 77.03}, "sites": [["Ba", "2i", 0.1932, 0.0617, 0.1529], ["Sr", "2i", 0.2548, 0.736, 0.5019], ["Sr", "2i", 0.4307, 0.571, 0.831], ["Si", "2i", 0.013, 0.5597, 0.2025], ["Si", "2i", 0.2233, 0.2293, 0.5238], ["Si", "2i", 0.3415, 0.1058, 0.7853], ["O", "2i", 0.0029, 0.3526, 0.6421], ["O", "2i", 0.109, 0.2431, 0.8734], ["O", "2i", 0.1147, 0.6173, 0.761], ["O", "2i", 0.1532, 0.1209, 0.4207], ["O", "2i", 0.2496, 0.4932, 0.1012], ["O", "2i", 0.3081, 0.0535, 0.6361], ["O", "2i", 0.3824, 0.9149, 0.8875], ["O", "2i", 0.3903, 0.3684, 0.4488], ["O", "2i", 0.4764, 0.7708, 0.2482]], "relaxed_in": "r²SCAN", "starting_structure": "a guess, made by putting other elements into another crystal's structure, and relaxing or resizing it with learned potentials"}, "ground_state": {"method": "r²SCAN", "program": "dft", "energy_above_hull_meV_per_atom": 2, "magnetic_order": "none"}, "run_times": {"this_property": ["HSE06 single point (30 atoms, 12 k-points): 15 s on 16 vCPUs (AMD EPYC).", "HSE06 DFPT permittivity and Born charges with their ground state (30 atoms, 12 k-points, further k-points of its own for the field's response): 3.7 min on 32 vCPUs (Intel Xeon).", "Together these used 2.0 vCPU-hours."]}}